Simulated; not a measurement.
{"formula": "Pt4B3", "space_group": "C2/c", "property": "Bader charges", "method": {"name": "r²SCAN, with Bader's analysis of the density", "program": "our DFT code", "known_error": "In our tests on over 100 crystals, our DFT code's and VASP's mean charges of an element differed by 0.01 e in the median, and by about 0.3 e at most, in perchlorates, where our DFT code's match a calculation with all the electrons."}, "notes": ["Sites are numbered by element in the order of the structure's list, and are given only where an element's atoms differ by 0.05 e or more.", "A Bader charge is not an oxidation state: in a salt it's usually smaller, and in an alloy it also counts how the atoms share the space.", "Our own script averages the atoms' charges, and gives any maximum of the density on a bond between two like atoms of a non-metal or metalloid to those atoms.", "Electrons between the atoms, as in an electride, count as an atom's unless the density has a maximum there.", "The values leave out spin–orbit coupling."], "structure": {"cell": {"a": 9.61, "b": 5.443, "c": 6.741, "beta": 90.7}, "sites": [["Pt", "8f", 0.0223, 0.2488, 0.0342], ["Pt", "8f", 0.221, 0.3937, 0.711], ["B", "4e", 0, 0.5571, 0.25], ["B", "8f", 0.1622, 0.048, 0.5517]], "relaxed_in": "r²SCAN", "starting_structure": "a calculated one from the Open Quantum Materials Database"}, "values": {"mean_charges_e": {"Pt": -0.35, "B": 0.46}, "charges_of_unlike_sites_e": {"Pt1": -0.32, "Pt2": -0.37, "B1": 0.42, "B2": 0.49}, "mean_basin_volumes_Å3": {"Pt": 17.3, "B": 6.3}}, "ground_state": {"method": "r²SCAN", "program": "our DFT code", "energy_above_hull_meV_per_atom": 63, "magnetic_order": "none"}, "run_times": {"this_property": ["Our DFT code, r²SCAN single point with Bader charges (14 atoms, 486 k-points): 24 s on 16 vCPUs (AMD EPYC)."]}}